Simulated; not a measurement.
{"formula": "Ti2SbS", "space_group": "R3m", "property": "Mössbauer parameters", "of": {"nucleus": "121Sb"}, "method": {"name": "r²SCAN", "program": "dft", "known_error": "In our tests its isomer shifts missed 16 measured ones by 0.5 mm/s on average, and its quadrupole couplings missed 83 measured ones of various elements, three of them Sb's, by 10% in the median."}, "notes": ["The parameters are for atoms at rest. Velocities are for the γ ray of 37.13 keV. The coupling is eQVzz, for the ground level's tabulated quadrupole moment Q of −543 mb (Stone, IAEA, INDC(NDS)-0833, 2021).", "The isomer shift is against InSb, from the density at the nucleus by a straight line that is fitted to the measured shifts of 16 sites. In our tests that line put InSb itself at +0.47 mm/s, and not at zero. How well it ranks similar crystals hasn't been tested.", "Spin–orbit coupling is left out, which can move the gradients at and beside Sb. In our tests it moved some heavy elements' by next to nothing, and Bi's in Bi₂Se₃ by over half."], "values": {"sites": {"Sb": {"isomer_shift_mm_per_s": 0.77, "quadrupole_coupling_mm_per_s": 4.19, "Vzz_1e21_V_per_m2": -9.57, "asymmetry": 0, "Vzz_axis": "along c"}}}, "structure": {"cell": {"a": 3.568, "c": 19.339}, "sites": [["Ti", "3a", 0, 0, 0], ["Ti", "3a", 0, 0, 0.2025], ["Sb", "3a", 0, 0, 0.4333], ["S", "3a", 0, 0, 0.6021]], "relaxed_in": "r²SCAN", "starting_structure": "a calculated one from the Alexandria database"}, "ground_state": {"method": "r²SCAN", "program": "dft", "energy_above_hull_meV_per_atom": 112, "magnetic_order": "none"}, "notes_on_the_results": {"notes": ["By Löwdin's projections, Sb's valence shell holds 1.62 s and 3.73 p electrons, of which the p orbital along the axis of Vzz holds 1.32 electrons, and the two across it 1.21 each on average. These counts move charge from anions to cations, so they compare only between sites with like neighbours, and to about 0.03 electron. In our tests an imbalance of under 0.2 electron followed the gradient poorly. In a few test crystals an s electron was worth about −19 mm/s of shift, and a p electron +1."]}, "run_times": {"this_property": ["r²SCAN single point with electric field gradients, 2 runs (4 atoms): 13 s (6,250 k-points) and 26 s (16,384 k-points) on 16 vCPUs (AMD EPYC).", "r²SCAN single point (4 atoms, 3,200 k-points): 27 s on 4 vCPUs (AMD EPYC).", "Together these used 12 vCPU-minutes."]}}